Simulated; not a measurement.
{"formula": "Sc2RhPt5", "space_group": "Pbam", "property": "plasma frequency and Fermi velocity", "method": {"name": "r²SCAN", "program": "The DFT code and BoltzTraP2 26.3.1", "known_error": "In our tests on 28 metals, its plasma frequencies missed the measured ones by 13% in the median and were mostly too high, most of all in the magnets Fe and FeSn, at 1.7 and 2.6 times the measured."}, "notes": ["BoltzTraP2 interpolated the bands from 6936 irreducible k-points. The sums over the Fermi surface are at 300 K, without spin–orbit coupling. The plasma frequency is Drude's, unscreened. All electrons are taken to have one mean free path λ, which isn't calculated. Correlations that make electrons heavier are left out."], "structure": {"cell": {"a": 5.612, "b": 11.231, "c": 3.951}, "sites": [["Sc", "4g", 0.2446, 0.1235, 0], ["Rh", "2b", 0, 0, 0.5], ["Pt", "2d", 0, 0.5, 0.5], ["Pt", "4g", 0.2489, 0.3764, 0], ["Pt", "4h", 0.003, 0.7509, 0.5]], "relaxed_in": "r²SCAN", "starting_structure": "a calculated one from the Alexandria database"}, "values": {"plasma_frequency_eV": 4.69, "rms_fermi_velocity_1e5_m_per_s": 3.93, "resistivity_times_mean_free_path_1e-16_ohm_m2": 9.69, "lowest_plasma_frequency_eV": 4.36, "highest_plasma_frequency_eV": 4.9, "resistivity_times_mean_free_path_along_best_axis_1e-16_ohm_m2": 9.02, "resistivity_times_mean_free_path_along_worst_axis_1e-16_ohm_m2": 10.7}, "ground_state": {"method": "r²SCAN", "program": "dft", "energy_above_hull_meV_per_atom": 1, "magnetic_order": "none"}, "notes_on_the_results": {"notes": ["The plasma frequency is 4.90 eV along a, 4.79 along b and 4.36 along c, with a root mean square of 4.69. On their own k-mesh, these sums have 0.85 states per eV and atom at the Fermi level.", "The resistivity times λ is 9.02 × 10⁻¹⁶ Ω m² along a, 9.49 along b and 10.7 along c, with a harmonic mean of 9.69."]}, "run_times": {"this_property": ["r²SCAN single point with band energies, 24 runs (16 atoms, 180 k-points): from 8 s (bands at 64 k-points) to 97 s (bands at 320 k-points) on 16 vCPUs, summing to 16 min.", "BoltzTraP2, band interpolation and Boltzmann transport, 5 runs (16 atoms, 9 bands): from 5 s (64 irreducible k-points) to 57 s (2,580 irreducible k-points) on 4 vCPUs (AMD EPYC), summing to 87 s.", "BoltzTraP2, band interpolation and Boltzmann transport (16 atoms, 9 bands, 6,936 irreducible k-points): 2.6 min on 32 vCPUs (Intel Xeon).", "Together these used 5.9 vCPU-hours."]}}